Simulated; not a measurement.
{"fragment": "Rh(acac)(CO)2", "formula": "RhC7H7O4", "covered_by": "B*, 20 in the cell, or 11.2 a nm²", "abbreviations": {"acac": "acetylacetonate, C5H7O2"}, "face": "Rh(211)", "about": "Part of a network of reactions for the thermal atomic layer deposition of Rh on itself. The slab was cut from the crystal at rev-vdW-DF2's lattice (a = 3.811 Å), and is 8.4 Å thick, with its lowest 50% of atoms held. It has (111) terraces three atoms wide, between (100) steps. In rev-vdW-DF2's tests of this slab with Cl, CO and an adatom, a finer k-mesh than the energies' moved an energy of adsorption by up to 0.02 eV (1.3%), a wider cell (where the site was the same) by 0.006 eV (0.4%), and more held layers by 0.03 eV (1.7%), where the percentages are of those energies' mean size. The clean slab has no moment in rev-vdW-DF2, but r²SCAN+rVV10 has a magnetic state that is 2 meV an atom lower, which isn't used.", "method": "Plane-wave PAW DFT in our DFT code. rev-vdW-DF2 made the structures and vibrations, from starts that learned potentials proposed, and r²SCAN+rVV10, optB88-vdW and RPBE are single points on those structures. optB88-vdW is close kin to rev-vdW-DF2, so their agreement shows little. RPBE has no dispersion, so it binds large fragments too weakly, to the slab and to each other. A star marks what is adsorbed. Energies are electronic, with no zero-point energy unless they say so. PET-MAD ran with D3 dispersion. The slab is Rh120, with its lowest 60 atoms held, in a cell of 1.78 nm² by 27.5 Å, with a dipole correction. Its k-mesh is 2×2 shifted for structures and 2×2 shifted for energies, which are extrapolated from a Gaussian smearing of 0.2 eV. Each energy had a search for lower electronic states. rev-vdW-DF2's also tested for a magnet, and the other methods have spin only where it found one. In a bond or a structure the slab's atoms are marked (s) and the layer's (l), and z is from the slab's highest atom under the layer alone. Atoms count as bonded within 1.22 times the sum of their covalent radii plus 0.1 Å, and hollows of different stacking aren't told apart. Wavenumbers are with the slab held still, so by the reduced mass the stretch of a bond to one of its atoms is too low, by up to about half where that atom is much the lighter. The layer is held still too, so the stretch of a heavy atom's bond to one of its light atoms can be several times too low. The layer serves as the surface. Its atoms stay near their places in the lowest arrangement found in which all touch the slab, and none of the slab's moves by over about 1.8 Å. Each energy is taken against that layer alone. Whatever the equation names is added to the whole layer. Whether such a layer would form, or last at a process's temperature, isn't tested here.", "the_layer_alone_in_rev-vdW-DF2": {"copies_by_their_bonds": {"B to 5 Rh": 11, "B to 6 Rh": 6, "B to 7 Rh": 2, "B to 3 Rh": 1}, "contacts_of_bonding_length_between_copies": {"B–B": 2}, "copies_under_a_slab_atom": 9, "it_rebuilds_the_face": "It moves atoms of the slab by up to about 1.6 Å."}, "known_errors": ["Against 9 binding energies of H, O and small molecules on Ru, Rh and Ir, derived from measurements, the mean absolute error was 0.33 eV (29% of the mean size) in rev-vdW-DF2, 0.49 (43%) in r²SCAN+rVV10, 0.33 (29%) in optB88-vdW and 0.29 (25%) in RPBE. In rev-vdW-DF2, all of them were too strong. RPBE's error is mostly that of NH₃ and two alkanes, which it binds too weakly or not at all. In rev-vdW-DF2, 7 differences between them of over 0.2 eV (0.61 on average) were 25% off, and 100% had the right sign. So rev-vdW-DF2 missed our pass mark (0.2 eV and 25%, with differences under 50% off and 85% right in sign). Trends between faces are barely tested. No measured case had a halogen, a precursor or a large ligand, or was on Mo or a compound.", "In all 26 whole reactions that were checked against tabulated enthalpies (of metal halides, carbonyls and RuO₄), all four methods put the way from the gaseous precursor to the film too far uphill, by a mean 1.6 to 1.9 eV a molecule (47% to 57% of the mean size). Their spread doesn't show this error, and how it's shared among the steps is unknown.", "That check is of clean faces. Among spectators only two values were checked, water's binding among O on Ru and CO's barrier to burning among O on Rh (with 0.44 of a layer, against the measured 0.5), and the mean absolute error was 0.18 eV (20% of the mean size) in rev-vdW-DF2, 0.33 (37%) in r²SCAN+rVV10, 0.18 (21%) in optB88-vdW and 0.27 (30%) in RPBE. These are too few for a pass.", "A lower arrangement may exist. A fragment that is no step's reactant has seldom had such a start.", "Of 161 random states and tops on covered faces, a search twice as long from another seed found one lower by over 0.1 eV for 29 (18%), by 1.12 eV at most, and only a higher one for 25. It found one for 1 of the 2 that had none.", "In 14 random cases with no spin in the narrower cells, VASP's r²SCAN+rVV10 gave the saddles' heights over their two ends within 0.008 eV of this program's on average (1.0% of their mean size), and 0.04 eV at worst."], "search": "The learned potential PET-MAD relaxed 112 starts, and then 96 changes to the lowest. The starts brought the free molecule down onto the layer, and as that could bond its centre to the surface, 72 more were docked. Another learned potential relaxed the lowest again, with more starts. DFT relaxed 4 of the proposed structures.", "reaction": "Rh(acac)(CO)2(g) → Rh(acac)(CO)2*", "its_energy_eV": {"covered": {"rev-vdW-DF2": -3.36, "r²SCAN+rVV10": -3.86, "optB88-vdW": -3.37, "RPBE": -1.18, "range": "2.68 eV, 91% of their mean size (0.50 eV without RPBE)", "signs": "agree"}, "clean": {"rev-vdW-DF2": -4.12, "r²SCAN+rVV10": -4.77, "optB88-vdW": -4.07, "RPBE": -1.68}}, "rise_from_the_clean_face_eV": {"rev-vdW-DF2": 0.76, "r²SCAN+rVV10": 0.91, "optB88-vdW": 0.71, "RPBE": 0.5, "range": "0.41 eV, 57% of their mean size (0.20 eV without RPBE)", "signs": "agree"}, "in_rev-vdW-DF2": {"bonded": "Rh to 1 B and 2 Rh; C to 1 Rh (×3)", "bonded_on_the_clean_face": "Rh to 5 Rh; C to 1 Rh (×4); O to 1 Rh", "bonds_to_the_slab_Å": {"Rh1–B(l)": [2.05], "Rh1–Rh(s)": [2.68, 2.69], "C8–Rh(s)": [2.3], "C16–Rh(s)": [1.94], "C18–Rh(s)": [1.94]}, "own_bonds_Å": {"C2–C6": 1.5, "Rh1–O7": 2.08, "C6–O7": 1.28, "C6–C8": 1.44, "C8–C10": 1.44, "C10–C11": 1.5, "Rh1–O15": 2.08, "C10–O15": 1.27, "Rh1–C16": 2.09, "C16–O17": 1.17, "Rh1–C18": 2.1, "C18–O19": 1.17}, "bader_charge_e": -0.36, "bader_charges_e": {"Rh1": 0.55, "C2": 0.01, "C6": 0.77, "O7": -1.07, "C8": -0.14, "C10": 0.78, "C11": 0.01, "O15": -1.07, "C16": 0.85, "O17": -1.08, "C18": 0.85, "O19": -1.08}, "work_function_eV": {"the_layer_alone": 5.22, "with_it": 4.97}, "wavenumbers_cm-1": "28 61 62 81 84 98 105 130 141 153 156 171 194 208 226 249 273 276 344 383 394 422 424 451 453 488 505 582 594 662 828 902 910 976 989 999 1003 1168 1211 1337 1339 1364 1392 1401 1415 1424 1451 1483 1847 1865 2929 2932 2994 2995 3028 3038 3046", "structure_Å": "Rh1 0.00 0.00 1.25; C2 3.90 -1.61 2.20; H3 3.70 -2.59 1.76; H4 4.88 -1.25 1.86; H5 3.93 -1.72 3.30; C6 2.79 -0.65 1.86; O7 1.61 -1.12 1.95; C8 3.12 0.73 1.59; H9 4.18 0.97 1.71; C10 2.22 1.82 1.89; C11 2.80 3.14 2.31; H12 2.85 3.15 3.42; H13 2.14 3.96 2.00; H14 3.81 3.29 1.91; O15 0.95 1.72 1.93; C16 -1.08 -1.79 1.38; O17 -1.37 -2.33 2.38; C18 -1.75 1.16 1.35; O19 -2.24 1.54 2.35; Rh(s) -1.71 0.98 -0.58; Rh(s) -1.14 -1.63 -0.55; B(l) 0.39 0.06 -0.76; Rh(s) 2.71 0.48 -0.66"}, "notes": ["Rh(acac)(CO)2* is bound differently on the clean face (Rh to 5 Rh; C to 1 Rh (×4); O to 1 Rh), so the two faces' values are of unlike states."], "doubts": ["Some of these results are doubtful; see the notes after them."], "notes_on_the_results": {"doubts": ["Rh(acac)(CO)2* moves an atom of the slab or the layer by 0.94 Å, so it doesn't simply lie on the face as that was cut.", "In rev-vdW-DF2 1 of 4 starts of Rh(acac)(CO)2* on the clean face didn't stay as they were. The lowest of those became Rh(CO)2* + acac*, 0.12 eV above the given state, which may be short-lived."]}, "run_times": ["a search for a fragment's layers with the learned potential PET-MAD (162 atoms): 10,032 s on 16 vCPUs (AMD EPYC).", "anneals by molecular dynamics, and relaxations with a learned potential, and not DFT (140 atoms): 76 s on one shared H100.", "relaxations with a learned potential, and not DFT, 2 runs (140 to 159 atoms): 1 to 69 s each on one shared H100.", "rev-vdW-DF2 relaxation of a slab in our DFT code, 9 runs (140 to 159 atoms): 194 to 2,751 s each on 16 vCPUs (AMD EPYC, Intel Xeon).", "rev-vdW-DF2 single point on a slab in our DFT code, with a search for lower electronic states, 5 runs (140 to 159 atoms): 91 to 1,140 s each on 16 vCPUs (AMD EPYC, Intel Xeon).", "a search for a fragment's poses with the learned potential PET-MAD (159 atoms): 4,539 s on 16 vCPUs (Intel Xeon).", "r²SCAN+rVV10 single point on a slab in our DFT code, with a search for lower electronic states, 2 runs (140 to 159 atoms): 618 to 1,145 s each on 16 vCPUs (Intel Xeon).", "optB88-vdW single point on a slab in our DFT code, with a search for lower electronic states, 2 runs (140 to 159 atoms): 124 to 731 s each on 16 vCPUs (AMD EPYC, Intel Xeon).", "RPBE single point on a slab in our DFT code, with a search for lower electronic states, 2 runs (140 to 159 atoms): 81 to 143 s each on 16 vCPUs (AMD EPYC, Intel Xeon).", "rev-vdW-DF2 force constants of an adsorbate by finite differences in our DFT code, 4 runs (159 atoms): 1,483 to 5,619 s each on 16 vCPUs (AMD EPYC, Intel Xeon)."]}